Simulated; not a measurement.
{"formula": "C11H10N4", "space_group": "P-1", "property": "refractive index and optical absorption", "method": {"name": "r²SCAN+rVV10 by independent particles, moved to HSE06's gap, without excitons, local fields, phonons or spin–orbit coupling", "program": "dft", "known_error": "In our tests on three crystals of molecules or rare-gas atoms the refractive index was 6 to 9% too high, partly because their relaxed cells are denser than the measured ones."}, "notes": ["Local fields, which are strong in a molecule or a molecular ion, would lower the index most along its bonds, and can halve the birefringence.", "The onsets rest on HSE06's gap, which is too narrow in such crystals, and leave out excitons, which lower a real edge and so take back much of that error, or reverse it. In our two tests, that gap lay 0.3 and 0.4 eV above the measured edge of absorption.", "Coordinates of k are in the reciprocal axes of the conventional cell.", "The remaining notes are on the crystal's structure and ground state.", "In a crystal of molecules, the gap in r²SCAN+rVV10 was typically 35 to 45% narrower than by G₀W₀ in our tests."], "structure": {"cell": {"a": 6.854, "b": 8.152, "c": 8.419, "alpha": 88.44, "beta": 72.32, "gamma": 86.86}, "sites": [["C", "2i", 0.1202, 0.4263, 0.2773], ["C", "2i", 0.2137, 0.9117, 0.3126], ["C", "2i", 0.2481, 0.091, 0.9765], ["C", "2i", 0.2561, 0.9223, 0.0055], ["C", "2i", 0.2517, 0.1435, 0.8181], ["C", "2i", 0.2569, 0.6743, 0.1178], ["C", "2i", 0.2676, 0.0314, 0.6903], ["C", "2i", 0.2745, 0.8061, 0.8781], ["C", "2i", 0.2769, 0.6472, 0.953], ["C", "2i", 0.281, 0.8635, 0.7181], ["C", "2i", 0.2984, 0.4201, 0.4403], ["H", "2i", 0.0137, 0.4038, 0.2094], ["H", "2i", 0.1115, 0.8382, 0.4096], ["H", "2i", 0.143, 0.0344, 0.3126], ["H", "2i", 0.2396, 0.1772, 0.0742], ["H", "2i", 0.2439, 0.2742, 0.7917], ["H", "2i", 0.2701, 0.0783, 0.5681], ["H", "2i", 0.2989, 0.5286, 0.8945], ["H", "2i", 0.2945, 0.7782, 0.6181], ["H", "2i", 0.3604, 0.9196, 0.3369], ["H", "2i", 0.3655, 0.3814, 0.5368], ["N", "2i", 0.1537, 0.337, 0.4003], ["N", "2i", 0.2401, 0.5567, 0.2445], ["N", "2i", 0.2438, 0.8385, 0.1516], ["N", "2i", 0.3566, 0.554, 0.3501]], "relaxed_in": "r²SCAN+rVV10", "starting_structure": "a measured one from the Crystallography Open Database"}, "values": {"refractive_index_at_long_wavelengths": 1.85, "electronic_permittivity": 3.43, "refractive_index_at_589_nm": 1.92, "refractive_index_at_589_nm_by_polarisation": {"nearly perpendicular to the bc plane": 1.59, "at 42° from b": 1.92, "at 43° from c": 2.19}, "birefringence_at_long_wavelengths": 0.511, "birefringence_at_589_nm": 0.6, "abbe_number": 17, "onset_of_direct_absorption_at_1_per_μm_eV": 3.83, "onset_above_band_gap_eV": 0.08, "onset_of_direct_absorption_at_10_per_μm_eV": 4.0, "direct_absorption_at_589_nm_per_μm": 0, "efficiency_of_an_ideal_solar_cell_0.5_μm_thick_by_direct_absorption_percent": 0.2}, "ground_state": {"method": "r²SCAN+rVV10", "program": "dft", "energy_above_hull_meV_per_atom": 221, "magnetic_order": "none"}, "notes_on_the_results": {"notes": ["Every transition is moved up by 0.74 eV, which makes the least direct gap 3.82 eV, as in HSE06. The band gap in HSE06 is 3.75 eV, and without phonons nothing is absorbed between the two.", "The transition across r²SCAN+rVV10's least direct gap, at a point near k = (0.29, 0.4, −0.15), is weak: its Kane energy 2|p|²/m is 0.22 eV, as a mean over polarisations. The first transition at that point whose mean Kane energy is 1 eV or more lies 0.57 eV higher.", "Some polarisation reaches 1 per μm at 3.82 eV, and at 4.33 eV all of them do, a spread of 0.51 eV. The first polarisation lies at 29° from c and the last nearly perpendicular to the bc plane, 87° apart.", "Up to 11 eV, the mean ε₂, smoothed by 0.1 eV, has peaks of 4.5 at 4.5 eV, 3.8 at 5.8 eV, 1.7 at 6.8 eV and 2.5 at 7.8 eV."]}, "run_times": {"this_property": ["HSE06 single point with band energies (50 atoms, 12 k-points, bands at 7 k-points): 34 s on 16 vCPUs (AMD EPYC).", "r²SCAN+rVV10 single point with independent-particle optics (50 atoms, 36 k-points, 188 bands, k·p interpolation between the k-points): 27 s on 16 vCPUs (AMD EPYC).", "r²SCAN+rVV10 single point with independent-particle optics (50 atoms, 36 k-points, 1 k-point for the optics, 69 empty bands): 20 s on 16 vCPUs (AMD EPYC).", "Together these used 22 vCPU-minutes."]}}